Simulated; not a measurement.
{"formula": "Ra2BiNbO6", "space_group": "R-3", "property": "refractive index and optical absorption", "method": {"name": "r²SCAN with spin–orbit coupling, by independent particles, with the shift that would give HSE06's gap without the coupling, and without excitons, local fields or phonons", "program": "dft", "known_error": "In our tests it missed 15 measured gaps of compounds of Tl, Pb or Bi by 0.4 eV on average, mostly too low, and eight refractive indices were 4% too high."}, "notes": ["Each transition is smeared by 0.1 eV, which limits how well an onset is placed.", "The onsets share the error of HSE06's gap. In our tests on 25 oxides of early transition metals to which it gave 2 to 4 eV, HSE06 missed the measured gap, mostly an edge of absorption, by 0.4 eV on average, and was usually too wide.", "The remaining notes are on the crystal's structure and ground state.", "Nearly all the compounds of Ra from which the hull is built are copies of like elements' compounds, so a missing competing phase is likelier than usual.", "With spin–orbit coupling a gap in r²SCAN is usually too narrow, so it needn't be nearer the real one than the gap without."], "structure": {"cell": {"a": 6.139, "c": 15.001}, "sites": [["Ra", "6c", 0, 0, 0.2501], ["Bi", "3a", 0, 0, 0], ["Nb", "3b", 0, 0, 0.5], ["O", "18f", 0.027, 0.4927, 0.2435]], "relaxed_in": "r²SCAN", "starting_structure": "a guess, made by putting other elements into another crystal's structure, with its cell estimated from like compounds, by learned potentials and a fit to DFT's volumes"}, "values": {"refractive_index_at_long_wavelengths": 2.3, "electronic_permittivity": 5.28, "refractive_index_at_589_nm": 2.41, "birefringence_at_long_wavelengths": 0.003, "birefringence_at_589_nm": 0.002, "abbe_number": 13, "onset_of_direct_absorption_at_1_per_μm_eV": 2.93, "onset_above_band_gap_eV": 0.01, "onset_of_direct_absorption_at_10_per_μm_eV": 3.52, "direct_absorption_at_589_nm_per_μm": 0, "efficiency_of_an_ideal_solar_cell_0.5_μm_thick_by_direct_absorption_percent": 5.2}, "ground_state": {"method": "r²SCAN", "program": "dft", "energy_above_hull_meV_per_atom": 0, "magnetic_order": "none"}, "notes_on_the_results": {"notes": ["Every transition is moved up by 0.74 eV, which without the coupling would make the least direct gap 3.36 eV, as in HSE06. The coupling narrows r²SCAN's least direct gap by 0.44 eV, to 2.18 eV, which the shift makes 2.92 eV. It narrows r²SCAN's band gap by 0.44 eV, and the same change turns the 3.36 eV in HSE06 into 2.92 eV.", "The polarisations' onsets lie close together: their spread, from where one reaches 1 per μm to where all do, is 0.01 eV.", "Up to 10 eV, the mean ε₂, smoothed by 0.1 eV, has peaks of 2.1 at 3.7 eV and 9.4 at 6.0 eV.", "Sunlight (AM1.5G) offers 2.3 mA/cm² above the band gap of 2.92 eV, of which a film 500 nm thick on a mirror, with no reflection at its front, absorbs 2.2. With only the radiative loss of a perfect absorber with that gap, a film's efficiency would be 5.2%.", "Without the coupling, by the same functional and shift, absorption would reach 1 per μm at 3.46 eV, which is 0.10 eV above its band gap of 3.36 eV; the index at 589 nm would be 2.34; the Abbe number would be 19.5; a film's efficiency would be 1.5%.", "The remaining notes are on the crystal's structure and ground state.", "Without spin–orbit coupling, a wide gap in r²SCAN of an oxide of Bi is typically within about 10% of the measured edge of absorption."]}, "run_times": {"this_property": ["r²SCAN single point, 2 runs (10 atoms): 10 s (4×4×4 k-mesh) and 20 s (6×6×6 k-mesh) on 4 vCPUs (Intel Xeon).", "HSE06 single point with band energies (10 atoms, 4×4×4 k-mesh, bands at 1 k-point): 25 s on 16 vCPUs (Intel Xeon).", "r²SCAN+SOC single point with band energies (10 atoms, 4×4×4 k-mesh, with a search for the band edges over many further k-points): 2.0 min on 16 vCPUs (Intel Xeon).", "r²SCAN+SOC single point with independent-particle optics (10 atoms, 162 k-points, 4,374-point k-mesh for the optics, 98 empty bands): 37 min on 32 vCPUs (Intel Xeon).", "r²SCAN single point with independent-particle optics (10 atoms, 162 k-points, 4,374-point k-mesh for the optics, 49 empty bands): 4.0 min on 16 vCPUs (Intel Xeon).", "r²SCAN single point with independent-particle optics (10 atoms, 5×5×5 k-mesh, 49 empty bands, k·p interpolation between the k-points): 8.2 min on 4 vCPUs (Intel Xeon).", "Together these used 22 vCPU-hours."]}}